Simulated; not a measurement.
{"formula": "MgMnGa4Se8", "space_group": "P-4", "property": "lattice thermal conductivity", "of": {"temperature_K": 600}, "method": {"name": "the phonons' Boltzmann equation with three-phonon, four-phonon and isotope scattering but none by spins, and wave-like tunnelling between branches, on forces from r²SCAN+rVV10", "program": "The DFT code, phono3py 4.13 and FourPhonon 1.3, with our own scripts for the force constants", "known_error": "In our test of r²SCAN near 300 K on 44 crystals that are bonded in three dimensions, it lay typically 13% above single crystals' measured values and 50% above polycrystals', and one in ten was off by a factor of 2. None of those was a metal or a magnet, or held hydrogen."}, "notes": ["The crystal is taken as perfectly ordered, and any mixing of its elements on one kind of site, as in a solid solution, would usually lower the conductivity, and greatly if their masses differ widely.", "The conductivity is a mean over directions, for the perfect lattice as it is at 0 K, whether or not that survives to this temperature.", "The force constants were fitted to the forces in 50 randomly displaced supercells, with Born charges found by perturbation theory with PBEsol+U, on the crystal as relaxed in that, with a U of 3.9 eV on Mn.", "The strongest bonds set the cubic forces' share, which says little of a loosely held atom.", "The carriers' medians are weighted by the heat that each mode carries, and that of the free path needn't be the product of the other two. These medians follow whichever modes still carry the heat, so more scattering can raise them.", "Branches are counted from the lowest at each wavevector.", "The phonons' mesh has 605 wavevectors, and a listed mode's share of the heat is that of all its equivalent wavevectors together. The modes nearest Γ also stand for the longer waves that the mesh misses, so their shares, and those of the lowest frequencies, depend on the mesh. The four-phonon rates are sampled at random, so the lifetime and share of a mode that is scattered mostly that way can be far off.", "Tunnelling between branches is in the conductivity, and is left out of the shares of the heat and of the medians.", "An element's sites are numbered in the order in which the structure lists them.", "The heat capacity and the diffusivity too are the vibrations' alone.", "Wavevectors q are in the reciprocal axes of the conventional cell.", "The remaining notes are on the crystal's structure and ground state.", "Without a U, the gap in r²SCAN+rVV10 of a compound with moments on an open d shell can be several times too narrow.", "r²SCAN+rVV10 can choose the wrong magnetic order, or give one to a crystal that really has none."], "structure": {"cell": {"a": 5.685, "c": 10.767}, "sites": [["Mg", "1a", 0, 0, 0], ["Mn", "1d", 0.5, 0.5, 0.5], ["Ga", "1b", 0, 0, 0.5], ["Ga", "1c", 0.5, 0.5, 0], ["Ga", "2g", 0, 0.5, 0.2508], ["Se", "4h", 0.2327, 0.2484, 0.634], ["Se", "4h", 0.2537, 0.73, 0.8636]], "relaxed_in": "r²SCAN+rVV10", "starting_structure": "a calculated one, made by putting other elements into a structure from the Materials Project or the Crystallography Open Database and relaxing it with the learned potential PET-OMat"}, "values": {"conductivity_W_per_m_K": 2.8, "conductivity_by_axis_W_per_m_K": {"a": 2.5, "b": 2.5, "c": 3.4}, "isotopically_pure_conductivity_W_per_m_K": 2.8, "conductivity_in_100_nm_grains_W_per_m_K": 1.9, "conductivity_by_axis_within_one_100_nm_grain_W_per_m_K": {"a": 1.7, "b": 1.7, "c": 2.3}, "frequency_below_which_heat_is_carried_in_100_nm_grains_cm-1": {"50%": 42, "90%": 89}, "percent_of_heat_by_the_lowest_three_branches_in_100_nm_grains": 66, "lattice_thermal_diffusivity_mm2_per_s": 1.7, "isochoric_heat_capacity_MJ_per_m3_K": 1.64, "heat_carriers": {"median_free_path_nm": 43, "median_speed_km_per_s": 2.1, "median_lifetime_ps": 18, "percent_of_heat_capacity_that_carries_half_the_heat": 0.88}, "frequency_below_which_heat_is_carried_cm-1": {"50%": 35, "90%": 74}, "percent_of_heat_by_frequency_cm-1": {"0 to 20": 18, "20 to 30": 22, "30 to 40": 17, "40 to 50": 18, "50 to 60": 9, "60 to 70": 5, "70 to 80": 2, "80 to 90": 2, "90 to 100": 2, "over 100": 4}, "percent_of_heat_by_branch": {"1": 27, "2": 24, "3": 25, "4": 6, "5": 5, "6": 2, "7 to 42": 11}, "modes_that_carry_the_most_heat": [{"branch": 1, "at": "q = (1/11, 0, 0)", "equivalent_wavevectors": 4, "frequency_cm-1": 12, "speed_km_per_s": 2.3, "lifetime_ps": 150, "percent_of_heat": 4.0}, {"branch": 3, "at": "q = (1/11, 0, 0)", "equivalent_wavevectors": 4, "frequency_cm-1": 18, "speed_km_per_s": 3.4, "lifetime_ps": 63, "percent_of_heat": 3.7}, {"branch": 3, "at": "q = (1/11, 0, 1/5)", "equivalent_wavevectors": 8, "frequency_cm-1": 33, "speed_km_per_s": 3.8, "lifetime_ps": 24, "percent_of_heat": 3.4}, {"branch": 2, "at": "q = (1/11, 0, 0)", "equivalent_wavevectors": 4, "frequency_cm-1": 14, "speed_km_per_s": 2.5, "lifetime_ps": 89, "percent_of_heat": 2.8}, {"branch": 2, "at": "q = (1/11, 0, 1/5)", "equivalent_wavevectors": 8, "frequency_cm-1": 21, "speed_km_per_s": 2.5, "lifetime_ps": 39, "percent_of_heat": 2.4}, {"branch": 1, "at": "q = (1/11, 0, 1/5)", "equivalent_wavevectors": 8, "frequency_cm-1": 13, "speed_km_per_s": 1.7, "lifetime_ps": 83, "percent_of_heat": 2.3}, {"branch": 3, "at": "q = (0, 0, 1/5)", "equivalent_wavevectors": 2, "frequency_cm-1": 22, "speed_km_per_s": 3.5, "lifetime_ps": 54, "percent_of_heat": 2.1}, {"branch": 3, "at": "q = (1/11, 1/11, 1/5)", "equivalent_wavevectors": 8, "frequency_cm-1": 40, "speed_km_per_s": 3.7, "lifetime_ps": 16, "percent_of_heat": 1.8}], "heat_capacity_weighted_anharmonic_linewidth_percent_of_frequency": 2.1, "cubic_forces_at_classical_thermal_displacements_percent_of_harmonic": 25, "four_phonon_percent_of_heat_carrying_phonons_scattering": 15, "tunnelling_percent_of_conductivity": 5}, "ground_state": {"method": "r²SCAN+rVV10", "program": "dft", "energy_above_hull_meV_per_atom": 0, "magnetic_order": "antiferromagnetic"}, "notes_on_the_results": {"notes": ["The forces are those of the antiferromagnetic state that was calculated, at 0 K. Its spins then have less symmetry than the crystal, so the fit averages the force constants over their domains, and misses the harmonic forces by 0.7%. Heat that the spins carry is left out, and so is their scattering of phonons. That scattering would lower the lattice's part, above all where the spins are disordered. In our test at 300 K, MnF₂, MnO and MnTe, and NiO and Fe₂O₃ with a U, came out at 0.7 to 1.4 times their measured conductivities, but Cr₂O₃ at 3.4 times.", "The conductivity would be 18% higher without four-phonon scattering, and 1% lower in the relaxation-time approximation.", "Our own correction for the longest sound waves, which phono3py's mesh samples poorly, gives 12% of the conductivity.", "The grains' walls are taken to scatter every phonon. The conductivity in grains includes 0.15 W/(m K) of tunnelling, which was calculated again with the walls' scattering added to the modes' widths. The values by axis within one grain include tunnelling.", "Tunnelling isn't calculated again for the mean values without four-phonon scattering and with one isotope of each element, but is held at 0.15 W/(m K).", "By the fitted force constants, the lowest optical mode at Γ is 62 cm⁻¹, moving the atoms mostly perpendicular to c, with 58% of its kinetic energy on Se (34% on Se1 and 24% on Se2), 28% on Ga (16% on Ga3) and 11% on Mn; and the lowest mode of the waves that double the cell, at Z, is 37 cm⁻¹, moving the atoms mostly perpendicular to c, with 60% of its kinetic energy on Se (43% on Se1 and 17% on Se2), 28% on Ga (15% on Ga3 and 13% on Ga1) and 12% on Mn. Under 40 cm⁻¹ the fit can be off by tens of cm⁻¹, and can hide a weak instability. A mode can be low because its atoms are heavy, so these shares needn't show which atom is held most loosely.", "A separate calculation of its harmonic spectrum, by frozen waves, found no imaginary mode at its own wavevectors."]}, "run_times": {"this_property": ["Drawing of randomly displaced supercells: 2 s on 4 vCPUs (AMD EPYC).", "r²SCAN+rVV10 single point, 54 runs (spin-polarised): from 47 s (84 atoms, 3 k-points) to 3.0 min (140 atoms, 2×2×2 k-mesh) on 16 vCPUs (AMD EPYC), summing to 85 min.", "PBEsol+U single point (28 atoms, 16 k-points, spin-polarised): 33 s on 4 vCPUs (AMD EPYC).", "PBEsol+U single point (28 atoms, 64 k-points, spin-polarised): 36 s on 16 vCPUs (AMD EPYC).", "PBEsol+U relaxation (28 atoms, 16 k-points, spin-polarised, 5 steps): 22 s on 16 vCPUs (AMD EPYC).", "PBEsol+U single point with band energies, 4 runs (28 atoms, 64 k-points, spin-polarised): from 43 s (bands at 16 k-points) to 89 s (bands at 47 k-points) on 16 vCPUs (AMD EPYC), summing to 3.9 min.", "PBEsol+U DFPT permittivity and Born charges with their ground state (28 atoms, 24 k-points, further k-points of its own for the field's response, spin-polarised): 3.7 min on 16 vCPUs (AMD EPYC).", "phono3py and FourPhonon, phonon Boltzmann transport with three-phonon scattering and randomly sampled four-phonon processes, after a fit of force constants to given forces (14 atoms, 605 three-phonon q-points): 3.1 min on 16 vCPUs (AMD EPYC).", "Together these used 26 vCPU-hours."]}}